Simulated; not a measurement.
{"formula": "CeAcB12", "space_group": "P4/mmm", "property": "orbital make-up of the electronic states", "method": {"name": "r²SCAN, with Löwdin's projections of the states", "program": "our DFT code", "known_error": "In our tests on 61 crystals, our DFT code and VASP agreed within 0.05 eV on a centre and 1 point on a share nine times in ten, but another choice of orbitals often changes a share by 10 to 60% of itself, and typically moves a centre by 0.1 eV, or by 0.3 for an early metal's d and 0.7 for a metal's p."}, "notes": ["Our DFT code projects the states on free atoms' orbitals, made orthogonal by Löwdin's method, and our own script averages over energy, so counts and shares are approximate.", "A shell's centre is the mean energy of the middle 80% of its filled states, over all its element's atoms, and its marks are the means around their 10% and 90% points. Its count includes its share of the bonds, so a formally empty shell has one too.", "Energies are from the Fermi level, and states are counted down to −12 eV, or −17 for Ce 5d, Ac 6d and B 2p. A shell may have gaps between its marks, so its centre is a mean and needn't be a level. Weight in a distant band can pull a mark far out, and the centre too.", "Densities of states are of both spins, and are converged to about 5%, except beside narrow peaks and in dips. Those at the Fermi level are averaged over about 0.1 eV, so beside a steep edge they take in its tail.", "The rest of the states lies in shells that aren't named, such as most elements' outer s, or in no orbital, as between the atoms. Most metals' empty p shells aren't projected on, so their neighbours' counts and shares take in part of that weight.", "The d shells of Ce and Ac are wide enough to take in part of the neighbours' states, so their weight in the filled states and at the Fermi level can be too high.", "The f shell of Ac is empty in the free atom, so its count is mixed in from other states, and its weight in the filled states and at the Fermi level depends much on the projection.", "These states are calculated without spin–orbit coupling, which would split Ce 4f.", "The remaining notes are on the crystal's structure and ground state.", "r²SCAN leaves the 4f electron of trivalent Ce at the Fermi level, which can make an insulator a metal. A partly filled 4f shell has several states in r²SCAN, and a calculation can end in one that is up to 0.1 eV per atom above the lowest.", "r²SCAN can give a metal moments that are too large, or that the real one lacks, and can choose the wrong order."], "caution": "The crystal's structure or ground state is in some doubt; see the notes after the results.", "structure": {"cell": {"a": 4.17, "c": 8.341}, "sites": [["Ce", "1a", 0, 0, 0], ["Ac", "1b", 0, 0, 0.5], ["B", "2h", 0.5, 0.5, 0.0989], ["B", "2h", 0.5, 0.5, 0.3986], ["B", "8t", 0.2003, 0.5, 0.2476]], "relaxed_in": "r²SCAN", "starting_structure": "a calculated one from the Alexandria database"}, "values": {"filled_shells": {"Ce 5d": {"electrons_per_atom": 1.6, "centre_eV": -4.68, "lower_mark_eV": -10.1, "upper_mark_eV": -0.6}, "Ce 4f": {"electrons_per_atom": 1.3, "centre_eV": -0.57, "lower_mark_eV": -2.7, "upper_mark_eV": -0.1}, "Ac 6d": {"electrons_per_atom": 1.7, "centre_eV": -5.55, "lower_mark_eV": -11.6, "upper_mark_eV": -0.9}, "Ac 5f": {"electrons_per_atom": 0.5, "centre_eV": -4.59, "lower_mark_eV": -9.7, "upper_mark_eV": -0.7}, "B 2p": {"electrons_per_atom": 2.4, "centre_eV": -5.83, "lower_mark_eV": -12.3, "upper_mark_eV": -2.8}}, "states_at_the_fermi_level_per_eV_per_atom": 0.17, "mean_states_per_eV_per_atom_in_ranges_from_the_fermi_level": {"−1.5 to 0 eV": 0.13, "−0.3 to 0 eV": 0.16, "0 to 0.3 eV": 0.25, "0 to 1.5 eV": 0.5}, "shares_at_the_fermi_level_percent": {"Ce 4f": 42, "B 2p": 32, "Ce 5d": 12, "Ac 6d": 9, "Ac 5f": 4, "the rest": 2}, "states_at_the_fermi_level_per_eV_per_atom_of_its_element": {"Ce 5d": 0.29, "Ce 4f": 1.02, "Ac 6d": 0.21, "Ac 5f": 0.098, "B 2p": 0.064}}, "ground_state": {"method": "r²SCAN", "program": "our DFT code", "energy_above_hull_meV_per_atom": 0, "magnetic_order": "antiferromagnetic", "kind_of_order_is_decided_in_this_method": false}, "notes_on_the_results": {"notes": ["Within 1.5 eV of the Fermi level the density of states, per eV and atom and averaged over about 0.1 eV, is highest (1.19) at the upper end of that range. Within 1.5 eV of the Fermi level it is lowest (0.048) at the lower end of that range.", "The remaining notes are on the crystal's structure and ground state.", "The magnetic order is undecided, since the states that were compared may fill their orbitals differently."]}, "run_times": {"this_property": ["Our DFT code, r²SCAN single point with density of states (28 atoms, 225 k-points, 1,024-point k-mesh for the density of states, spin-polarised): 2.0 min on 16 vCPUs (Intel Xeon)."]}}